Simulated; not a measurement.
{"formula": "La2ZnMnO6", "space_group": "C2/m", "property": "refractive index and optical absorption", "method": {"name": "r²SCAN+U by independent particles, moved to HSE06's gap, without excitons, local fields, phonons or spin–orbit coupling", "program": "dft", "known_error": "We have no test on magnets, and in our tests on 54 other crystals with direct gaps over 1.2 eV, it missed the refractive index measured below the gap by 3% on average."}, "notes": ["In a magnet one shift for all transitions is crude, and those within an ion's own shell, which colour many such crystals, are missing. r²SCAN+U misplaces the f levels of La, so the transitions from or to them are unreliable.", "The onsets share the error of HSE06's gap. In our tests on 44 magnetic insulators of 3d metals, HSE06 missed the measured gap, mostly an edge of absorption, by 0.7 eV on average, and was usually too wide.", "The remaining notes are on the crystal's structure and ground state.", "In our tests on oxides, the gap in r²SCAN with a U missed measured ones by 0.5 eV on average, and was about as often too wide as too narrow.", "r²SCAN+U can choose the wrong magnetic order, or give one to a crystal that really has none."], "values": {"refractive_index_at_long_wavelengths": 2.3, "electronic_permittivity": 5.3, "refractive_index_at_589_nm": 2.4, "refractive_index_at_589_nm_by_polarisation": {"at 42° from a": 2.38, "at 18° from b": 2.39, "at 3° from c": 2.43}, "birefringence_at_long_wavelengths": 0.05, "birefringence_at_589_nm": 0.055, "abbe_number": 17, "onset_of_direct_absorption_at_1_per_μm_eV": 3.61, "onset_above_band_gap_eV": 0.16, "onset_of_direct_absorption_at_10_per_μm_eV": 3.84, "direct_absorption_at_589_nm_per_μm": 0, "efficiency_of_an_ideal_solar_cell_0.5_μm_thick_by_direct_absorption_percent": 0.8}, "structure": {"cell": {"a": 9.515, "b": 5.475, "c": 5.561, "beta": 125.34}, "sites": [["La", "4i", 0.2497, 0, 0.7436], ["Zn", "2a", 0, 0, 0], ["Mn", "2d", 0, 0.5, 0.5], ["O", "4i", 0.2608, 0, 0.185], ["O", "8j", 0.0417, 0.2579, 0.3035]], "relaxed_in": "r²SCAN+U (U = 1.7 eV on Mn)", "starting_structure": "a calculated one from the Alexandria database"}, "ground_state": {"method": "r²SCAN+U", "program": "dft", "energy_above_hull_meV_per_atom": 0, "magnetic_order": "antiferromagnetic"}, "notes_on_the_results": {"notes": ["Every transition is moved up by 1.10 eV, which makes the least direct gap 3.59 eV, as in HSE06. The band gap in HSE06 is 3.46 eV, and without phonons nothing is absorbed between the two.", "The transition across r²SCAN+U's least direct gap is weak: its Kane energy 2|p|²/m is 0.33 eV, as a mean over polarisations. The first transition at that point whose mean Kane energy is 1 eV or more lies 2.84 eV higher.", "Some polarisation reaches 1 per μm at 3.59 eV, and at 3.67 eV all of them do, a spread of 0.08 eV. The first polarisation lies at 11° from c and the last at 41° from b, 86° apart.", "Up to 11 eV, the mean ε₂, smoothed, has peaks of 6.4 at 4.5 eV, 5.7 at 6.2 eV and 6.7 at 9.4 eV."]}, "run_times": {"this_property": ["HSE06 single point (20 atoms, 32 k-points, spin-polarised): 28 s on 16 vCPUs (AMD EPYC).", "r²SCAN+U single point with independent-particle optics, 2 runs (20 atoms, 192 k-points, spin-polarised): 1.7 min (1 k-point for the optics, 86 empty bands) and 37 min (112 empty bands) on 16 vCPUs (AMD EPYC).", "Together these used 10 vCPU-hours."]}}